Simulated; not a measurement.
{"formula": "FeAm3O6", "space_group": "Cmc2_1", "property": "Bader charges", "method": {"name": "r²SCAN+U (U = 2.5 eV on Fe), with Bader's analysis of the density", "program": "our DFT code", "known_error": "In our tests on over 100 crystals, our DFT code's and VASP's mean charges of an element differed by 0.01 e in the median, and by about 0.3 e at most, in perchlorates, where our DFT code's match a calculation with all the electrons."}, "notes": ["A Bader charge is not an oxidation state: in a salt it's usually smaller, and in an alloy it also counts how the atoms share the space.", "Our own script averages the atoms' charges, and gives any maximum of the density on a bond between two like atoms of a non-metal or metalloid to those atoms.", "The values leave out spin–orbit coupling.", "The remaining notes are on the crystal's structure and ground state.", "Nearly all the compounds of Am from which the hull is built are copies of like elements' compounds, so a missing competing phase is likelier than usual.", "A partly filled 5f shell has several states in r²SCAN, and a calculation can end in one that is up to 0.1 eV per atom above the lowest, with another gap and another ranking of the magnetic orders. In our tests against measurement, r²SCAN bound trivalent americium too weakly, by about 0.8 eV for each Am atom, and tetravalent by 0.4. So it can make americium divalent where it really isn't.", "The ground state's moments on americium are the spins alone, without the orbital moments that spin–orbit coupling brings. In trivalent americium, the usual kind, the orbital moment cancels the spin, so americium may really have no moment.", "r²SCAN puts the filled 5f levels of americium too high and the empty ones too low, so the real gap may be much wider than r²SCAN's, as it was by 1.5 to 2 eV in our tests of three dioxides.", "With spin–orbit coupling a gap in r²SCAN+U is usually too narrow, so it needn't be nearer the real one than the gap without.", "r²SCAN+U can choose the wrong magnetic order, or give one to a crystal that really has none."], "caution": "The crystal's structure or ground state is in some doubt; see the notes after the results.", "values": {"mean_charges_e": {"Fe": 1.67, "Am": 2.08, "O": -1.32}, "mean_basin_volumes_Å3": {"Fe": 10.4, "Am": 17.5, "O": 13.6}}, "structure": {"cell": {"a": 9.094, "b": 11.468, "c": 5.546}, "sites": [["Fe", "4a", 0, 0.1908, 0], ["Am", "4a", 0, 0.3927, 0.4244], ["Am", "8b", 0.192, 0.1064, 0.4621], ["O", "4a", 0, 0.0403, 0.1435], ["O", "4a", 0, 0.2148, 0.6627], ["O", "8b", 0.1542, 0.264, 0.1798], ["O", "8b", 0.1597, 0.4841, 0.6938]], "relaxed_in": "r²SCAN+U (U = 2.5 eV on Fe)", "starting_structure": "a guess, made by putting other elements into another crystal's structure, with its cell estimated from like compounds, by learned potentials and a fit to DFT's volumes"}, "ground_state": {"method": "r²SCAN+U", "program": "our DFT code", "energy_above_hull_meV_per_atom": 7, "magnetic_order": "ferrimagnetic"}, "notes_on_the_results": {"notes": ["The remaining notes are on the crystal's structure and ground state.", "The lowest calculated mixture of competing phases rests on the fitted energy of Fe, with which that metal's compounds are usually off by 0.1 eV for each of its atoms, and seldom by over 0.3. Alloys and other metal-rich compounds of Fe are left out in r²SCAN+U, and one of them might lower the mixture."]}, "run_times": {"this_property": ["Our DFT code, r²SCAN+U single point with Bader charges (20 atoms, 128 k-points, spin-polarised): 1.8 min on 16 vCPUs (Intel Xeon)."]}}